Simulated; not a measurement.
{"formula": "Li2TlIO6", "space_group": "R3", "property": "orbital make-up of the electronic states", "method": {"name": "r²SCAN, with Löwdin's projections of the states", "program": "our DFT code", "known_error": "In our tests on 61 crystals, our DFT code and VASP agreed within 0.05 eV on a centre and 1 point on a share nine times in ten, but another choice of orbitals often changes a share by 10 to 60% of itself, and typically moves a centre by 0.1 eV, or by 0.3 for an early metal's d and 0.7 for a metal's p."}, "notes": ["Our DFT code projects the states on free atoms' orbitals, made orthogonal by Löwdin's method, and our own script averages over energy, so counts and shares are approximate.", "A shell's centre is the mean energy of the middle 80% of its filled states, over all its element's atoms, and its marks are the means around their 10% and 90% points. Its count includes its share of the bonds, so a formally empty shell has one too.", "What a shell has below the lowest energy that is counted, as in the 2s bands of N, O and F, is left out, so its count can be short.", "Energies are from the valence-band top, and states are counted down to −12 eV, or −17 for Tl 6s. A shell may have gaps between its marks, so its centre is a mean and needn't be a level. Weight in a distant band can pull a mark far out, and the centre too.", "The shares of the highest filled and the lowest empty state are means over any states that are degenerate with them. Those within 0.3 eV can differ, since a flatter band nearby can outweigh that state.", "The rest of the states lies in shells that aren't named, such as most elements' outer s, or in no orbital, as between the atoms. Most metals' empty p shells aren't projected on, so their neighbours' counts and shares take in part of that weight.", "These states are calculated without spin–orbit coupling, which would split I 5p and Tl 6p.", "The remaining notes are on the crystal's structure and ground state.", "The gap in r²SCAN is typically 20 to 30% too narrow, by our tests."], "structure": {"cell": {"a": 5.224, "c": 14.068}, "sites": [["Li", "3a", 0, 0, 0], ["Li", "3a", 0, 0, 0.4845], ["Tl", "3a", 0, 0, 0.2109], ["I", "3a", 0, 0, 0.6984], ["O", "9b", 0.0134, 0.3125, 0.768], ["O", "9b", 0.0191, 0.7247, 0.6145]], "relaxed_in": "r²SCAN", "starting_structure": "a calculated one from the Alexandria database"}, "values": {"filled_shells": {"Tl 6s": {"electrons_per_atom": 0.7, "centre_eV": -5.41, "lower_mark_eV": -7.9, "upper_mark_eV": -2.5}, "Tl 6p": {"electrons_per_atom": 0.7, "centre_eV": -3.69, "lower_mark_eV": -7.6, "upper_mark_eV": -1.6}, "I 5p": {"electrons_per_atom": 1.5, "centre_eV": -5.89, "lower_mark_eV": -7.6, "upper_mark_eV": -4.2}, "O 2p": {"electrons_per_atom": 5.0, "centre_eV": -2.15, "lower_mark_eV": -6.1, "upper_mark_eV": -0.3}}, "shares_within_0.3_eV_of_the_valence_band_top_percent": {"O 2p": 97, "the rest": 3}, "shares_within_0.3_eV_of_the_conduction_band_bottom_percent": {"O 2p": 49, "Tl 6s": 20, "the rest": 30}, "shares_of_the_highest_filled_state_percent": {"O 2p": 97, "the rest": 3}, "shares_of_the_lowest_empty_state_percent": {"O 2p": 48, "Tl 6s": 19, "the rest": 33}}, "ground_state": {"method": "r²SCAN", "program": "our DFT code", "energy_above_hull_meV_per_atom": 19, "magnetic_order": "none"}, "run_times": {"this_property": ["Our DFT code, r²SCAN single point with density of states (10 atoms, 6×6×6 k-mesh, 13×13×13 k-mesh for the density of states): 20 s on 16 vCPUs (Intel Xeon)."]}}